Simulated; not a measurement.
{"formula": "SrPt3Ge2", "space_group": "P6/mmm", "property": "Bader charges", "method": {"name": "r²SCAN, with Bader's analysis of the density", "program": "our DFT code", "known_error": "In our tests on over 100 crystals, our DFT code's and VASP's mean charges of an element differed by 0.01 e in the median, and by about 0.3 e at most, in perchlorates, where our DFT code's match a calculation with all the electrons."}, "notes": ["A Bader charge is not an oxidation state: in a salt it's usually smaller, and in an alloy it also counts how the atoms share the space.", "Our own script averages the atoms' charges, and gives any maximum of the density on a bond between two like atoms of a non-metal or metalloid to those atoms.", "Electrons between the atoms, as in an electride, count as an atom's unless the density has a maximum there.", "The values leave out spin–orbit coupling."], "caution": "The crystal's structure or ground state is in some doubt; see the notes after the results.", "structure": {"cell": {"a": 5.772, "c": 3.89}, "sites": [["Sr", "1a", 0, 0, 0], ["Pt", "3g", 0.5, 0, 0.5], ["Ge", "2c", "1/3", "2/3", 0]], "relaxed_in": "r²SCAN", "starting_structure": "a calculated one from the Alexandria database"}, "values": {"mean_charges_e": {"Sr": 1.47, "Pt": -0.79, "Ge": 0.44}, "mean_basin_volumes_Å3": {"Sr": 17.9, "Pt": 21.9, "Ge": 14.2}}, "ground_state": {"method": "r²SCAN", "program": "our DFT code", "energy_above_hull_meV_per_atom": 72, "magnetic_order": "none"}, "notes_on_the_results": {"notes": ["The remaining notes are on the crystal's structure and ground state.", "Another structure of this formula, one built by analogy with a form of SrNi₃Ge₂, in space group P6_3/mmc, lies 22 meV per atom below the crystal."]}, "run_times": {"this_property": ["Our DFT code, r²SCAN single point with Bader charges (6 atoms, 1,053 k-points): 16 s on 4 vCPUs (AMD EPYC)."]}}